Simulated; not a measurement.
{"formula": "ScTiIn", "space_group": "Cmcm", "property": "magnetic moments under pressure", "method": {"name": "r²SCAN, from cells of slightly less and more volume with the shape and atoms relaxed, at 0 K", "program": "dft", "known_error": "In our tests of r²SCAN on three strongly magnetic metals, the net moment's fall with pressure was within 12% of the measured one in two of them, but three times too small in YFe₂, and in 29 crystals whose d ln m/d ln V was 1 or more, another meta-GGA found no magnetic order in half, and typically differed by a factor of two in the rest."}, "notes": ["The remaining notes are on the crystal's structure and ground state.", "A non-collinear magnetic order, of which none was calculated, may be lower.", "r²SCAN can give a metal moments that are too large, or that the real one lacks, and can choose the wrong order."], "caution": "The crystal's structure or ground state is in some doubt; see the notes after the results.", "values": {"log_moment_slope_with_log_volume": 1.23, "hydrostatic_bulk_modulus_GPa": 80.2}, "structure": {"cell": {"a": 3.426, "b": 15.218, "c": 4.809}, "sites": [["Sc", "4c", 0, 0.0759, 0.25], ["Ti", "4c", 0, 0.7388, 0.25], ["In", "4c", 0, 0.3924, 0.25]], "relaxed_in": "r²SCAN", "starting_structure": "a calculated one from the Alexandria database"}, "ground_state": {"method": "r²SCAN", "program": "dft", "energy_above_hull_meV_per_atom": 31, "magnetic_order": "antiferromagnetic"}, "notes_on_the_results": {"notes": ["With 2% less and more volume (steps of 0.02 in ln V), and the shape and atoms relaxed, in the same magnetic order, the pressure changes by +1.68 and −1.53 GPa, which is a bulk modulus of 80.2 GPa. Each 1% of volume changes a by 0.40%, b by 0.34% and c by 0.26%.", "The integral of the spin density's size, which is 0.61 μB per atom, changes by −2.49% when squeezed and by +2.44% when stretched, so d ln m/d ln V is 1.23.", "The remaining notes are on the crystal's structure and ground state.", "In its magnetic order, a distortion strains the crystal by up to 0.5% and shifts atoms by up to 0.06 Å, which is averaged out in the structure that is given."]}, "run_times": {"this_property": ["r²SCAN relaxation in a fixed cell, 9 runs (12 atoms, 360 k-points, spin-polarised): from 55 s (4 steps) to 3.1 min (5 steps) on 16 vCPUs (Intel Xeon), summing to 15 min."]}}